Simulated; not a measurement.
{"formula": "C15H12O4", "space_group": "P2_1", "property": "refractive index and optical absorption", "method": {"name": "r²SCAN+rVV10 by independent particles, moved to HSE06's gap, without excitons, local fields, phonons or spin–orbit coupling", "program": "dft", "known_error": "In our tests on three crystals of molecules or rare-gas atoms the refractive index was 6 to 9% too high, partly because their relaxed cells are denser than the measured ones."}, "notes": ["Local fields, which are strong in a molecule or a molecular ion, would lower the index most along its bonds, and can halve the birefringence, though they hardly changed a carbonate's.", "The onsets rest on HSE06's gap, which is too narrow in such crystals, and leave out excitons, which lower a real edge and so take back much of that error, or reverse it. In our two tests, that gap lay 0.3 and 0.4 eV above the measured edge of absorption.", "Coordinates of k are in the reciprocal axes of the conventional cell."], "caution": "The crystal's structure or ground state is in some doubt; see the notes after the results.", "values": {"refractive_index_at_long_wavelengths": 1.86, "electronic_permittivity": 3.44, "refractive_index_at_589_nm": 1.96, "refractive_index_at_589_nm_by_polarisation": {"at 45° from a": 1.86, "along b": 1.99, "at 35° from c": 2.04}, "birefringence_at_long_wavelengths": 0.167, "birefringence_at_589_nm": 0.179, "abbe_number": 7.3, "onset_of_direct_absorption_at_1_per_μm_eV": 2.78, "onset_above_band_gap_eV": 0.0, "onset_of_direct_absorption_at_10_per_μm_eV": 2.89, "direct_absorption_at_589_nm_per_μm": 0, "efficiency_of_an_ideal_solar_cell_0.5_μm_thick_by_direct_absorption_percent": 7.4}, "structure": {"cell": {"a": 10.115, "b": 4.97, "c": 11.465, "beta": 100.44}, "sites": [["C", "2a", 0.0931, 0, 0.3998], ["C", "2a", 0.1081, 0.7001, 0.2107], ["C", "2a", 0.1382, 0.4863, 0.0217], ["C", "2a", 0.1491, 0.9156, 0.2927], ["C", "2a", 0.1781, 0.6829, 0.1071], ["C", "2a", 0.2002, 0.4657, 0.9232], ["C", "2a", 0.2028, 0.2003, 0.4587], ["C", "2a", 0.25, 0.0866, 0.2798], ["C", "2a", 0.2828, 0.8605, 0.0936], ["C", "2a", 0.3037, 0.6406, 0.9103], ["C", "2a", 0.3061, 0.2009, 0.6684], ["C", "2a", 0.3006, 0.0903, 0.5616], ["C", "2a", 0.3275, 0.0735, 0.182], ["C", "2a", 0.3454, 0.8365, 0.9955], ["C", "2a", 0.3854, 0.8568, 0.5389], ["H", "2a", 0.0301, 0.7712, 0.6827], ["H", "2a", 0.0579, 0.3508, 0.034], ["H", "2a", 0.0824, 0.8351, 0.4603], ["H", "2a", 0.1569, 0.3861, 0.4826], ["H", "2a", 0.1677, 0.3123, 0.8572], ["H", "2a", 0.2421, 0.3699, 0.6802], ["H", "2a", 0.324, 0.6848, 0.5031], ["H", "2a", 0.3534, 0.6253, 0.8346], ["H", "2a", 0.3733, 0.1209, 0.7453], ["H", "2a", 0.4267, 0.9729, 0.9865], ["H", "2a", 0.4511, 0.7957, 0.6206], ["H", "2a", 0.4484, 0.9068, 0.4738], ["O", "2a", 0.0361, 0.6192, 0.63], ["O", "2a", 0.0194, 0.5366, 0.2228], ["O", "2a", 0.2803, 0.2706, 0.364], ["O", "2a", 0.4207, 0.2269, 0.1776]], "relaxed_in": "r²SCAN+rVV10", "starting_structure": "a measured one from the Crystallography Open Database"}, "ground_state": {"method": "r²SCAN+rVV10", "program": "dft", "energy_above_hull_meV_per_atom": 253, "magnetic_order": "none"}, "notes_on_the_results": {"notes": ["Every transition is moved up by 0.83 eV, which makes the least direct gap 2.78 eV, as in HSE06. That is also its band gap.", "The transition across r²SCAN+rVV10's least direct gap, at a point near k = (0.48, 0.42, −0.51), is weak: its Kane energy 2|p|²/m is 0.03 eV, as a mean over polarisations. The first transition at that point whose mean Kane energy is 1 eV or more lies 2.34 eV higher.", "The polarisations' onsets lie close together: their spread, from where one reaches 1 per μm to where all do, is 0.08 eV.", "Up to 10 eV, the mean ε₂, smoothed by 0.1 eV, has 6 peaks, of which the lowest in energy and the most prominent are 0.97 at 2.9 eV, 3.7 at 3.9 eV, 2.7 at 5.1 eV and 3.6 at 6.2 eV.", "Sunlight (AM1.5G) offers 3.3 mA/cm² above the band gap of 2.78 eV, of which a film 500 nm thick on a mirror, with no reflection at its front, absorbs 3.2. With only the radiative loss of a perfect absorber with that gap, a film's efficiency would be 7.4%.", "The remaining notes are on the crystal's structure and ground state.", "Its volume ends 7% smaller than in the measured structure from which it began. The calculation leaves out thermal and zero-point expansion.", "In our tests on crystals of molecules, so narrow a gap in r²SCAN+rVV10 was typically 25 to 40% narrower than HSE06's, which may itself be too narrow."]}, "run_times": {"this_property": ["HSE06 single point with band energies (62 atoms, 18 k-points, bands at 8 k-points): 58 s on 32 vCPUs (Intel Xeon).", "r²SCAN+rVV10 single point with independent-particle optics (62 atoms, 36 k-points, 18-point k-mesh for the optics, 239 bands, k·p interpolation between the k-points): 29 s on 16 vCPUs (AMD EPYC).", "r²SCAN+rVV10 single point with independent-particle optics (62 atoms, 36 k-points, 1 k-point for the optics, 79 empty bands): 67 s on 16 vCPUs (Intel Xeon).", "Together these used 57 vCPU-minutes."]}}